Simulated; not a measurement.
{"formula": "SrFePdAl5", "space_group": "Imm2", "property": "magnetocrystalline anisotropy and orbital moments", "method": {"name": "r²SCAN with spin–orbit coupling, in the projected form, by second variation, summed by tetrahedra", "program": "dft", "known_error": "On 20 ferromagnetic metals in our tests, given their measured structures and orders, it had the measured easy direction for 16 and the anisotropy constant within a factor of two for 10, but another order can reverse its sign. r²SCAN has no unique form for spins that can tilt. On 60 random magnets with small cells, in the DFT code but with smearing, older PAW data and coarser k-meshes, the spin–orbit part in its multicollinear form, which we trust less, differed from the projected form's by a median of 21%, and had the other sign for 6. In the projected form, second variation came within 10% of self-consistent runs for 56 of the 58 of those that had both."}, "notes": ["The anisotropy is for 0 K, and includes the dipolar energy. We haven't tested the orbital moments against measurements.", "The remaining notes are on the crystal's structure and ground state.", "r²SCAN puts the magnetic metals Cr, Fe and Co too low in energy beside many of their compounds, so one that has been made can seem unstable, most of all where that element is among its competing phases.", "r²SCAN can give a metal moments that are too large, or that the real one lacks, and can choose the wrong order."], "caution": "Some of these results are doubtful; see the notes after them.", "values": {"anisotropy_constant_MJ_per_m3": 0.0044, "anisotropy_energy_meV_per_magnetic_atom": 0.004, "hard_axis": "b", "direction_is_clear_of_the_k_point_error": false, "spin_magnetisation_T": 0.18, "orbital_moments_μB": {"spins along c": {"Fe": 0.066, "Pd": 0.002}, "spins along a": {"Fe": 0.066, "Pd": 0.002}}}, "structure": {"cell": {"a": 4.047, "b": 7.372, "c": 9.981}, "sites": [["Sr", "2a", 0, 0, 0], ["Fe", "2b", 0, 0.5, 0.2375], ["Pd", "2b", 0, 0.5, 0.7629], ["Al", "2b", 0, 0.5, 0.0047], ["Al", "4d", 0, 0.1831, 0.6591], ["Al", "4d", 0, 0.1906, 0.341]], "relaxed_in": "r²SCAN", "starting_structure": "a calculated one from the Open Quantum Materials Database"}, "ground_state": {"method": "r²SCAN", "program": "dft", "energy_above_hull_meV_per_atom": 59, "magnetic_order": "ferromagnetic", "kind_of_order_is_decided_in_this_method": false}, "notes_on_the_results": {"notes": ["Spin–orbit coupling is added to the collinear state by second variation. In r²SCAN the spin moments within atomic spheres are Fe 2.21 μB.", "The easiest direction comes out as c. Spins along a cost 0.0040 meV per magnetic atom more, and along b, the hardest, 0.2341. The barrier between the first two is K = 0.0044 MJ/m³, to within about 0.0325 from the k-points and how they are summed. K is too near its error, so which direction is easier isn't settled.", "In meV per magnetic atom, the energy along a less that along c is made of +0.0175 from spin–orbit coupling in second variation with smearing, −0.0037 from removing the smearing and −0.0098 from the dipolar fields between the atoms (without a sample's shape). Half the change in each element's spin–orbit energy is Sr −0.0032, Fe −0.0176, Pd +0.0352, Al +0.0051. That splits what two elements cause together equally between them, and would add up to the first part if second order were exact.", "Orbital moments are means over a site's atoms, projected on orthogonalised (Löwdin) atomic orbitals, in second variation, and positive where parallel to the atom's spin.", "The anisotropy field 2|K|/M would be 0.062 T and the hardness 0.42, but no field, magnetic hardness or energy product is given as a value, since K's sign isn't settled.", "The dipolar part is summed over the spin density of the run without spin–orbit coupling. It leaves out each atom's field on itself, taking an atom to be all the points that lie nearest to it. With touching spheres as the atoms, it would be −0.0109 meV per magnetic atom, in place of −0.0098.", "In its projected form, r²SCAN sees the spin density only along the direction that is being tested, so a tilt of the spins away from that direction has no exchange field.", "The finest k-mesh has 8,748 points. The directions' energies are summed on it by tetrahedra, which have no smearing but converge more slowly with the k-mesh. The density, the spin and orbital moments and the elements' shares have a Gaussian smearing of 0.1 eV. The PAW data and the cutoff, of 561 eV, are the defaults of the DFT code.", "The remaining notes are on the crystal's structure and ground state.", "The magnetic order is undecided, since the lowest states are too close to rank with confidence."]}, "run_times": {"this_property": ["r²SCAN single point (8 atoms, 324 k-points, spin-polarised): 93 s on 4 vCPUs (Intel Xeon).", "NumPy and SciPy, dipolar sum over the spin density: 10 s on 4 vCPUs (Intel Xeon).", "r²SCAN single point with force-theorem magnetic anisotropy, continued from the converged state, 2 runs (8 atoms, 324 k-points, spin-polarised): 12 min (2,592-point k-mesh for the non-self-consistent bands) and 25 min (8,748-point k-mesh for the non-self-consistent bands) on 4 vCPUs (Intel Xeon).", "Together these used 2.5 vCPU-hours."]}}